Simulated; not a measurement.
{"formula": "Ca3AlP3", "space_group": "Pnma", "property": "point defect", "of": {"defect": "Al on P's site", "site": ["P", "4c", 0.0414, 0.25, 0.3506]}, "method": {"name": "DD-RSH-CAM supercell at one k-point, with the atoms held where r²SCAN left them after a search in PBEsol, and corrected for its size", "program": "VASP 6.6.1, with our DFT code for the band gap and the permittivities, and pydefect 0.10.1 for the correction"}, "notes": ["Each charge's spin was chosen at a k-point that splits degenerate levels, and in PBEsol unless another came close there, so a higher one may be the true one. Only the nearest neighbours are listed, so longer bonds may be left out.", "The remaining notes are on the crystal's structure and ground state.", "The gap in r²SCAN is typically 20 to 30% too narrow, by our tests."], "caution": "Some of these results are doubtful; see the notes after them.", "structure": {"cell": {"a": 11.985, "b": 4.072, "c": 13.081}, "sites": [["Ca", "4c", 0.0716, 0.25, 0.1043], ["Ca", "4c", 0.2732, 0.25, 0.2902], ["Ca", "4c", 0.3548, 0.25, 0.001], ["Al", "4c", 0.0568, 0.25, 0.7027], ["P", "4c", 0.0414, 0.25, 0.3506], ["P", "4c", 0.0976, 0.25, 0.8822], ["P", "4c", 0.24, 0.25, 0.6271]], "relaxed_in": "r²SCAN", "starting_structure": "a calculated one from the Alexandria database"}, "values": {"host_band_gap_eV": 1.73, "stable_charges": [2, 1, 0, -1, -2], "transition_levels": [{"charges": "+2/+1", "above_valence_band_eV": 0.42, "below_conduction_band_eV": 1.32}, {"charges": "+1/0", "above_valence_band_eV": 0.62, "below_conduction_band_eV": 1.12}, {"charges": "0/-1", "above_valence_band_eV": 1.06, "below_conduction_band_eV": 0.67}, {"charges": "-1/-2", "above_valence_band_eV": 1.73, "below_conduction_band_eV": 0.01}]}, "ground_state": {"method": "r²SCAN", "program": "our DFT code", "energy_above_hull_meV_per_atom": 0, "magnetic_order": "none"}, "notes_on_the_results": {"notes": ["Charges from +4 to −2 were calculated, in a supercell of 84 atoms whose images lie 12.0 Å apart. There, at one mean-value k-point, away from Γ, VASP relaxed 24 defect structures with PBEsol, and then, with r²SCAN, the best at each charge that the defect held. A relaxation stops, often at its first step in the second functional, once it is predicted to gain under 4 meV more in the first or 8 meV in the second, and that gain is counted. One that runs out of steps may have up to 50 meV left. The size correction (after Kumagai and Oba) uses a static permittivity of 15.0 to 16.9 by axis. Of three sites it is on the one that is lowest at a charge of −2, by 0.87 and 1.12 eV in PBEsol. Its other charges were started only there, and on another site its levels may differ.", "VASP then ran DD-RSH-CAM on seven of the defect's structures and on the perfect cell, with the atoms held. Those are the states that were stable in r²SCAN or might become so, and the hybrid hasn't tested any other charge. The valence-band top is the perfect cell's highest level, moved by r²SCAN's step from its k-point to the true top, and the gap of 1.7 eV is DD-RSH-CAM's by our DFT code. DD-RSH-CAM's share of exact exchange falls from 100% at short range to 13% at long range, which is the inverse of the crystal's electronic permittivity, and is half way between at 0.4 Å.", "As the Fermi level rises through the gap, the defect's charge goes from +2 to +1, then 0, then −1, then −2. (+2/+1) lies 0.42 eV above the valence-band top and 1.32 eV below the conduction-band bottom. (+1/0) lies 0.62 eV above the valence-band top and 1.12 eV below the conduction-band bottom. (0/−1) lies 1.06 eV above the valence-band top and 0.67 eV below the conduction-band bottom. (−1/−2) lies 1.73 eV above the valence-band top and 0.01 eV below the conduction-band bottom.", "Counting from the valence-band top, the study from r²SCAN's energies, in HSE06's gap of 1.6 eV, has (+2/+1) at 0.33 eV; (+1/0) at 0.48 eV; (0/−1) at 0.99 eV. That puts (+2/+1) 1.23 eV, (+1/0) 1.08 eV and (0/−1) 0.57 eV below HSE06's conduction-band bottom.", "At a charge of −2, it has 2 Al at 2.51 Å and 5 Ca at 2.94 to 3.20 Å, where P had 2 Al at 2.45 Å and 5 Ca at 2.89 to 3.24 Å. At a charge of −1, with one unpaired electron and 38% of the atoms' spin on one Al, it has 2 Al at 2.54 Å and 5 Ca at 2.96 to 3.25 Å, where P had 2 Al at 2.45 Å and 5 Ca at 2.89 to 3.24 Å. At a charge of 0, with two unpaired electrons and 36% of the atoms' spin on one Al, it has 2 Al at 2.56 Å and 5 Ca at 3.03 to 3.33 Å, where P had 2 Al at 2.45 Å and 5 Ca at 2.89 to 3.24 Å. At a charge of +1, with one unpaired electron and 35% of the atoms' spin on one Al, it has 2 Al at 2.46 to 2.60 Å, 1 P at 2.57 Å and 5 Ca at 3.00 to 3.36 Å, where P had 2 Al at 2.45 Å and 5 Ca at 2.89 to 3.24 Å (of which 1 Ca is now 3.63 Å away), and lies 0.5 Å off the site, and one P atom has moved 0.9 Å towards the defect's site. At a charge of +2, it has 2 Al at 2.47 to 2.61 Å, 1 P at 2.47 Å and 5 Ca at 3.05 to 3.44 Å, where P had 2 Al at 2.45 Å and 5 Ca at 2.89 to 3.24 Å (of which 1 Ca is now 3.67 Å away), and lies 0.6 Å off the site, and one P atom has moved 0.9 Å towards the defect's site.", "That near the conduction-band bottom, and at so high a charge, (−1/−2) may not lie in the gap at all, given the error of the correction for the cell's size.", "The charge +1 is stable by only 0.10 eV, which is within this method's error, so it may not be stable at all.", "The remaining notes are on the crystal's structure and ground state.", "Learned potentials relaxed some other structures of this formula and put them higher, and DFT didn't calculate them, so one may still be lower."], "on_the_method": {"known_error": "This sort of defect wasn't checked systematically, but donors' levels deeper than 0.1 eV were 0.4 eV from measured ones on average, and anion vacancies' 0.2 eV."}}, "run_times": {"this_property": ["Our DFT code, r²SCAN DFPT permittivity and Born charges with their ground state (28 atoms, 40 k-points, further k-points of its own for the field's response): 75 s on 16 vCPUs (AMD EPYC).", "Our DFT code, RPA@r²SCAN dielectric matrix at one q-point with its ground state (28 atoms, 2 k-points, 2,663 empty bands, 100 eV screening cutoff): 98 s on 16 vCPUs (AMD EPYC).", "Our DFT code, DD-RSH-CAM single point (28 atoms, 24 k-points): 3.5 min on 32 vCPUs (Intel Xeon).", "Our DFT code, r²SCAN single point (28 atoms, 20 k-points): 18 s on 4 vCPUs (AMD EPYC).", "Our DFT code, HSE06 single point (28 atoms, 24 k-points): 2.5 min on 32 vCPUs (AMD EPYC).", "Our DFT code, r²SCAN single point with band energies (28 atoms, 32 k-points, bands at 4 k-points): 25 s on 4 vCPUs (AMD EPYC).", "Our DFT code, r²SCAN DFPT Γ-point phonons, permittivity and Born charges with their ground state (28 atoms, 40 k-points, further k-points of its own for the field's response): 2.8 min on 16 vCPUs (AMD EPYC).", "pydefect, finite-size charge corrections, 38 runs: 2 to 4 s each on 4 vCPUs (AMD EPYC), summing to 1.8 min.", "Its runs, timed or not, include those on the perfect crystal, and the semilocal search for the defect's structures."]}}